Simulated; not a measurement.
{"formula": "Ti6O", "space_group": "P-31c", "property": "Raman spectrum", "method": {"name": "harmonic modes at Γ, from force constants by perturbation theory in r²SCAN", "program": "The DFT code, with our own scripts for the modes and their symmetries", "known_error": "In our tests on 8 metals, half of 23 measured Raman lines were met within 2.1%, but three were 13 to 15% off."}, "notes": ["The lines' areas aren't calculated.", "The k-points can move a metal's low modes far: in our tests a denser mesh raised one by half in one metal, and made a large imaginary one real in another."], "caution": "Some of these results are doubtful; see the notes after them.", "values": {"lines_allowed_by_symmetry": 10, "strongest_line_cm-1": null, "strongest_line_percent_of_area": null, "strongest_line_efficiency_1e-9_per_cm_per_sr": null, "total_efficiency_1e-9_per_cm_per_sr": null, "lines": [{"frequency_cm-1": 116, "symmetry": "Eg", "kinetic_energy_and_motion": "Ti 99%"}, {"frequency_cm-1": 123, "symmetry": "Eg", "kinetic_energy_and_motion": "Ti 97%; shifts Ti₆O groups"}, {"frequency_cm-1": 184, "symmetry": "Eg", "kinetic_energy_and_motion": "Ti 92%; bends Ti₆O groups"}, {"frequency_cm-1": 207, "symmetry": "Eg", "kinetic_energy_and_motion": "Ti 100%"}, {"frequency_cm-1": 255, "symmetry": "Eg", "kinetic_energy_and_motion": "Ti 100%"}, {"frequency_cm-1": 264, "symmetry": "A1g", "kinetic_energy_and_motion": "Ti 100%; bends Ti₆O groups"}, {"frequency_cm-1": 282, "symmetry": "A1g", "kinetic_energy_and_motion": "Ti 100%; bends Ti₆O groups"}, {"frequency_cm-1": 285, "symmetry": "Eg", "kinetic_energy_and_motion": "Ti 97%; bends Ti₆O groups"}, {"frequency_cm-1": 350, "symmetry": "A1g", "kinetic_energy_and_motion": "Ti 100%; stretches Ti–O symmetrically"}, {"frequency_cm-1": 489, "symmetry": "Eg", "kinetic_energy_and_motion": "O 84%, Ti 16%; stretches Ti–O antisymmetrically"}], "optical_modes_by_where_symmetry_allows_them": {"Raman": "3A1g + 7Eg", "infrared": "3A2u + 6Eu", "neither Raman nor infrared": "3A1u + 4A2g"}}, "structure": {"cell": {"a": 5.103, "c": 9.444}, "sites": [["Ti", "12i", -0.005, 0.3317, 0.619], ["O", "2c", "1/3", "2/3", 0.25]], "relaxed_in": "r²SCAN", "starting_structure": "a measured one from the Crystallography Open Database"}, "ground_state": {"method": "r²SCAN", "program": "dft", "energy_above_hull_meV_per_atom": 0, "magnetic_order": "none"}, "notes_on_the_results": {"notes": ["In r²SCAN the crystal has no gap, so any laser would be in resonance.", "A separate calculation of its harmonic spectrum, by frozen waves, found no imaginary mode at its own wavevectors."]}, "run_times": {"this_property": ["r²SCAN DFPT Γ-point phonons with their ground state (14 atoms, 600 k-points): 21 min on 16 vCPUs (AMD EPYC)."]}}